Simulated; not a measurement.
{"series": "Capture at the (0/-1) level of Pt on a cation's site, in several hosts", "what_changes": "the host", "about": "These values are gathered from the members' own records, and the series may have further members that aren't given here. A pair of members is compared in the methods that have both. The methods disagree on it if two put it in opposite orders, each by more than any stated margin, and it's otherwise too close to tell if one is within that margin. Signs are counted likewise. A percentage is null where the mean size is within the margin. Agreement between methods doesn't show that they're right.", "quantities": [{"quantity": "the level above the valence band, in eV", "methods_and_checks": ["DFT, in supercells of 120 to 224 sites, with the screened hybrid HSE06, r²SCAN with 1/ε∞ of exact exchange (DD-r²SCAN), the middle-range hybrid HISS and plain r²SCAN. Each has its own band edges and its own curves, along the line between the two charges' minima. A small v is a vacancy. HSE06's levels passed their lab check, missing 55 measured ones, mostly in Si, Ge and GaN, by 0.13 eV on average (10% of the gap), while HISS's and r²SCAN's failed it. HSE06's differences within a host missed by 0.14 eV, nearly their own mean size, its only three in oxides were about 0.4 eV too shallow, and no gate oxide or silicon nitride was checked."], "members": [{"member": "Pt_Ga in In₀.₅Ga₀.₅As, with In and Ga in alternate (001) planes (the real alloy is mostly random)", "note": "It's outside the gap in r²SCAN.", "HSE06": 0.5, "DD-r²SCAN": 0.55, "HISS": 0.59, "r²SCAN": 0.4}, {"member": "Pt_Ga in zinc-blende GaAs", "note": "Its own record has further notes.", "DD-r²SCAN": 0.75, "HISS": 0.81, "r²SCAN": 0.6}, {"member": "Pt_In in zinc-blende InP", "note": "Its own record has further notes.", "HSE06": 0.81, "DD-r²SCAN": 0.87}, {"member": "Pt_Cd in zinc-blende CdTe", "note": "Its own record has further notes."}, {"member": "Pt_Ga in zinc-blende GaP", "note": "Its own record has further notes.", "HSE06": 0.9, "HISS": 1.06, "r²SCAN": 0.74}, {"member": "Pt_Ga in crystalline InGaZnO₄, with Ga and Zn ordered in rows", "HSE06": 2.43, "DD-r²SCAN": 2.96, "HISS": 2.92, "r²SCAN": 1.61}, {"member": "Pt_Ga in wurtzite GaN", "note": "Its own record has further notes.", "HSE06": 2.38, "DD-r²SCAN": 2.63, "HISS": 2.72, "r²SCAN": 1.91}, {"member": "Pt_Ti in tetragonal SrTiO₃", "note": "Its own record has further notes. It's outside the gap in r²SCAN.", "HSE06": 3.27, "DD-r²SCAN": 3.45, "HISS": 3.75, "r²SCAN": 2.67}, {"member": "Pt_Ti in rutile TiO₂", "note": "Its own record has further notes.", "HSE06": 2.88, "DD-r²SCAN": 2.85, "HISS": 3.47, "r²SCAN": 1.99}, {"member": "Pt_Ga in β-Ga₂O₃", "note": "It lies on site 2 of Ga's 2 kinds (6 O at a mean 2.00 Å in the crystal). Its own record has further notes. It's outside the gap in r²SCAN.", "HSE06": 4.09, "DD-r²SCAN": 4.81, "HISS": 4.73, "r²SCAN": 3.33}, {"member": "Pt_Zr in monoclinic ZrO₂", "note": "-1 is never the stable charge.", "HSE06": 3.34, "DD-r²SCAN": 3.62, "HISS": 3.83, "r²SCAN": 2.71}, {"member": "Pt_Al in wurtzite AlN", "HSE06": 2.83, "DD-r²SCAN": 3.33, "HISS": 3.22, "r²SCAN": 2.38}, {"member": "Pt_Hf in Hf₀.₅Zr₀.₅O₂ in hafnia's polar orthorhombic form, with Hf and Zr in alternate (001) planes", "HSE06": 2.89, "DD-r²SCAN": 3.13, "HISS": 3.38, "r²SCAN": 2.15}, {"member": "Pt_Si in β-Si₃N₄", "note": "Its own record has further notes.", "HSE06": 2.06, "DD-r²SCAN": 2.44, "HISS": 2.37, "r²SCAN": 1.58}, {"member": "Pt_Mg in rock-salt MgO", "HSE06": 4.8, "DD-r²SCAN": 6.03, "HISS": 5.55, "r²SCAN": 4.14}, {"member": "Pt_Si in α-quartz SiO₂", "note": "Its own record has further notes.", "HSE06": 3.35, "DD-r²SCAN": 4.72, "HISS": 3.78, "r²SCAN": 2.75}, {"member": "Pt_Al in α-Al₂O₃", "HSE06": 4.76, "DD-r²SCAN": 5.54, "HISS": 5.31, "r²SCAN": 4.02}]}, {"quantity": "the mean of the two charges' relaxation energies, in eV", "methods_and_checks": ["DFT, in supercells of 120 to 224 sites, with the screened hybrid HSE06, r²SCAN with 1/ε∞ of exact exchange (DD-r²SCAN), the middle-range hybrid HISS and plain r²SCAN. Each has its own band edges and its own curves, along the line between the two charges' minima. A small v is a vacancy. These missed their lab check: 20 in HSE06, mostly in GaN, were too large by 0.17 eV on average (53% of their mean), as an offset and not a factor, though changes within a host were good to 28%."], "members": [{"member": "Pt_Ga in In₀.₅Ga₀.₅As, with In and Ga in alternate (001) planes (the real alloy is mostly random)"}, {"member": "Pt_Ga in zinc-blende GaAs", "note": "Its own record has further notes."}, {"member": "Pt_In in zinc-blende InP", "note": "Its own record has further notes."}, {"member": "Pt_Cd in zinc-blende CdTe", "note": "Its own record has further notes."}, {"member": "Pt_Ga in zinc-blende GaP", "note": "Its own record has further notes."}, {"member": "Pt_Ga in crystalline InGaZnO₄, with Ga and Zn ordered in rows", "DD-r²SCAN": 1.27, "HISS": 1.34, "r²SCAN": 1.01}, {"member": "Pt_Ga in wurtzite GaN", "note": "Its own record has further notes.", "HSE06": 0.59, "DD-r²SCAN": 0.6, "HISS": 0.6, "r²SCAN": 0.59}, {"member": "Pt_Ti in tetragonal SrTiO₃", "note": "Its own record has further notes. HSE06's, DD-r²SCAN's, HISS's and r²SCAN's rest on an extended curve.", "HSE06": 1.38, "DD-r²SCAN": 1.4, "HISS": 1.54}, {"member": "Pt_Ti in rutile TiO₂", "note": "Its own record has further notes. HSE06's, DD-r²SCAN's, HISS's and r²SCAN's rest on an extended curve.", "HSE06": 0.71, "DD-r²SCAN": 0.65, "HISS": 0.94}, {"member": "Pt_Ga in β-Ga₂O₃", "note": "It lies on site 2 of Ga's 2 kinds (6 O at a mean 2.00 Å in the crystal). Its own record has further notes. r²SCAN's rests on an extended curve.", "HSE06": 1.46, "DD-r²SCAN": 1.57, "HISS": 1.62, "r²SCAN": 1.23}, {"member": "Pt_Zr in monoclinic ZrO₂", "note": "-1 is never the stable charge.", "HSE06": 1.45, "DD-r²SCAN": 1.5, "HISS": 1.63}, {"member": "Pt_Al in wurtzite AlN", "HSE06": 0.61, "HISS": 0.65, "r²SCAN": 0.62}, {"member": "Pt_Hf in Hf₀.₅Zr₀.₅O₂ in hafnia's polar orthorhombic form, with Hf and Zr in alternate (001) planes", "HSE06": 1.71, "DD-r²SCAN": 1.75, "HISS": 1.89}, {"member": "Pt_Si in β-Si₃N₄", "note": "Its own record has further notes.", "HSE06": 0.79, "HISS": 0.87, "r²SCAN": 0.74}, {"member": "Pt_Mg in rock-salt MgO", "HSE06": 1.49, "DD-r²SCAN": 1.58, "HISS": 1.58, "r²SCAN": 1.45}, {"member": "Pt_Si in α-quartz SiO₂", "note": "Its own record has further notes.", "DD-r²SCAN": 1.11, "HISS": 1.08}, {"member": "Pt_Al in α-Al₂O₃", "HSE06": 1.68, "HISS": 1.81, "r²SCAN": 1.58}]}, {"quantity": "the classical barrier to capturing an electron, in eV, where the level is in the gap and the curves give one under 2.5", "methods_and_checks": ["DFT, in supercells of 120 to 224 sites, with the screened hybrid HSE06, r²SCAN with 1/ε∞ of exact exchange (DD-r²SCAN), the middle-range hybrid HISS and plain r²SCAN. Each has its own band edges and its own curves, along the line between the two charges' minima. A small v is a vacancy. These missed their lab check: half of 16 in HSE06 were 0.12 to 2.3 eV where the measured activation energy is under 0.09, so a high one doesn't show that the real capture is slow."], "members": [{"member": "Pt_Ga in In₀.₅Ga₀.₅As, with In and Ga in alternate (001) planes (the real alloy is mostly random)", "HSE06": 0.0, "DD-r²SCAN": 0.0, "HISS": 0.09}, {"member": "Pt_Ga in zinc-blende GaAs", "note": "Its own record has further notes. r²SCAN's rests on an extended curve."}, {"member": "Pt_In in zinc-blende InP", "note": "Its own record has further notes. HSE06's, DD-r²SCAN's and r²SCAN's rest on an extended curve."}, {"member": "Pt_Cd in zinc-blende CdTe", "note": "Its own record has further notes. HSE06's, DD-r²SCAN's, HISS's and r²SCAN's rest on an extended curve.", "r²SCAN": 0.03}, {"member": "Pt_Ga in zinc-blende GaP", "note": "Its own record has further notes. HSE06's is not found, as too few points count."}, {"member": "Pt_Ga in crystalline InGaZnO₄, with Ga and Zn ordered in rows", "HSE06": 0.08, "DD-r²SCAN": 0.0, "HISS": 0.01}, {"member": "Pt_Ga in wurtzite GaN", "note": "Its own record has further notes. HSE06's, DD-r²SCAN's, HISS's and r²SCAN's rest on an extended curve.", "HSE06": 0.02, "DD-r²SCAN": 0.07, "r²SCAN": 0.01}, {"member": "Pt_Ti in tetragonal SrTiO₃", "note": "Its own record has further notes. HSE06's and DD-r²SCAN's rest on an extended curve."}, {"member": "Pt_Ti in rutile TiO₂", "note": "Its own record has further notes. HSE06's, DD-r²SCAN's, HISS's and r²SCAN's rest on an extended curve.", "HSE06": 0.0, "DD-r²SCAN": 0.0, "HISS": 0.0, "r²SCAN": 0.02}, {"member": "Pt_Ga in β-Ga₂O₃", "note": "It lies on site 2 of Ga's 2 kinds (6 O at a mean 2.00 Å in the crystal). Its own record has further notes."}, {"member": "Pt_Zr in monoclinic ZrO₂", "note": "-1 is never the stable charge. HSE06's, DD-r²SCAN's, HISS's and r²SCAN's rest on an extended curve.", "HSE06": 0.08, "r²SCAN": 0.02}, {"member": "Pt_Al in wurtzite AlN", "note": "HSE06's and r²SCAN's rest on an extended curve."}, {"member": "Pt_Hf in Hf₀.₅Zr₀.₅O₂ in hafnia's polar orthorhombic form, with Hf and Zr in alternate (001) planes", "note": "HSE06's, DD-r²SCAN's, HISS's and r²SCAN's rest on an extended curve."}, {"member": "Pt_Si in β-Si₃N₄", "note": "Its own record has further notes. HSE06's is not found, as the level stops moving."}, {"member": "Pt_Mg in rock-salt MgO", "note": "HSE06's, DD-r²SCAN's, HISS's and r²SCAN's rest on an extended curve.", "HSE06": 0.01, "HISS": 0.08, "r²SCAN": 0.0}, {"member": "Pt_Si in α-quartz SiO₂", "note": "Its own record has further notes. HSE06's is over 2.5."}, {"member": "Pt_Al in α-Al₂O₃"}]}, {"quantity": "the classical barrier to capturing a hole, in eV, where the level is in the gap and the curves give one under 2.5", "methods_and_checks": ["DFT, in supercells of 120 to 224 sites, with the screened hybrid HSE06, r²SCAN with 1/ε∞ of exact exchange (DD-r²SCAN), the middle-range hybrid HISS and plain r²SCAN. Each has its own band edges and its own curves, along the line between the two charges' minima. A small v is a vacancy. These missed their lab check: half of 16 in HSE06 were 0.12 to 2.3 eV where the measured activation energy is under 0.09, so a high one doesn't show that the real capture is slow."], "members": [{"member": "Pt_Ga in In₀.₅Ga₀.₅As, with In and Ga in alternate (001) planes (the real alloy is mostly random)", "note": "HSE06's, DD-r²SCAN's and HISS's rest on an extended curve."}, {"member": "Pt_Ga in zinc-blende GaAs", "note": "Its own record has further notes. HSE06's, DD-r²SCAN's, HISS's and r²SCAN's rest on an extended curve."}, {"member": "Pt_In in zinc-blende InP", "note": "Its own record has further notes. HSE06's, DD-r²SCAN's, HISS's and r²SCAN's rest on an extended curve."}, {"member": "Pt_Cd in zinc-blende CdTe", "note": "Its own record has further notes. HSE06's is 0.7 to 1.1, by where the extension begins. DD-r²SCAN's, HISS's and r²SCAN's rest on an extended curve. In HSE06 the range of the hole's barrier includes an extension from a point at which two orbitals seem to mix, which tends to be too high."}, {"member": "Pt_Ga in zinc-blende GaP", "note": "Its own record has further notes. HSE06's, DD-r²SCAN's, HISS's and r²SCAN's rest on an extended curve."}, {"member": "Pt_Ga in crystalline InGaZnO₄, with Ga and Zn ordered in rows", "note": "HSE06's, DD-r²SCAN's, HISS's and r²SCAN's rest on an extended curve.", "r²SCAN": 0.08}, {"member": "Pt_Ga in wurtzite GaN", "note": "Its own record has further notes."}, {"member": "Pt_Ti in tetragonal SrTiO₃", "note": "Its own record has further notes."}, {"member": "Pt_Ti in rutile TiO₂", "note": "Its own record has further notes."}, {"member": "Pt_Ga in β-Ga₂O₃", "note": "It lies on site 2 of Ga's 2 kinds (6 O at a mean 2.00 Å in the crystal). Its own record has further notes."}, {"member": "Pt_Zr in monoclinic ZrO₂", "note": "-1 is never the stable charge."}, {"member": "Pt_Al in wurtzite AlN"}, {"member": "Pt_Hf in Hf₀.₅Zr₀.₅O₂ in hafnia's polar orthorhombic form, with Hf and Zr in alternate (001) planes"}, {"member": "Pt_Si in β-Si₃N₄", "note": "Its own record has further notes."}, {"member": "Pt_Mg in rock-salt MgO"}, {"member": "Pt_Si in α-quartz SiO₂", "note": "Its own record has further notes. HSE06's is not found, as too few points count."}, {"member": "Pt_Al in α-Al₂O₃", "note": "HSE06's, DD-r²SCAN's, HISS's and r²SCAN's rest on an extended curve."}]}]}